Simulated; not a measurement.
{"formula": "Ca2IrZn3Ga4", "space_group": "P-4m2", "property": "Mössbauer parameters", "of": {"nucleus": "193Ir"}, "method": {"name": "r²SCAN", "program": "dft", "known_error": "These runs use's own PAW data, which differ from the ground state's."}, "notes": ["Spin–orbit coupling is left out, which can move the gradients at and beside Ir. In our tests it moved some heavy elements' by next to nothing, and Bi's in Bi₂Se₃ by over half.", "The line was fitted to shifts from −2.26 to +0.26 mm/s, so one outside that range may be further off."], "structure": {"cell": {"a": 4.159, "c": 10.69}, "sites": [["Ca", "2g", 0, 0.5, 0.2467], ["Ir", "1a", 0, 0, 0], ["Zn", "1b", 0.5, 0.5, 0], ["Zn", "2g", 0, 0.5, 0.6389], ["Ga", "1c", 0.5, 0.5, 0.5], ["Ga", "1d", 0, 0, 0.5], ["Ga", "2g", 0, 0.5, 0.8703]], "relaxed_in": "r²SCAN", "starting_structure": "a calculated one from the Alexandria database"}, "values": {"sites": {"Ir": {"isomer_shift_mm_per_s": 0.29, "quadrupole_splitting_mm_per_s": -2.0, "Vzz_1e21_V_per_m2": -13.0, "asymmetry": 0, "Vzz_axis": "along c"}}}, "ground_state": {"method": "r²SCAN", "program": "dft", "energy_above_hull_meV_per_atom": 65, "magnetic_order": "none"}, "notes_on_the_results": {"notes": ["The parameters are for atoms at rest. Velocities are for the γ ray of 73 keV. The splitting has the sign of eQVzz, for the ground level's tabulated quadrupole moment Q of +751 mb (Stone, IAEA, INDC(NDS)-0833, 2021).", "By Löwdin's projections in the DFT code, Ir's d orbitals hold 8.19 electrons, and dxy + dx²−y² − (dxz + dyz)/2 − dz² is −0.12, with z along the axis of Vzz. These counts move charge from anions to cations, so they compare only between sites with like neighbours, and to about 0.03 electron. A positive imbalance makes Vzz more positive, but uneven p orbitals, which aren't counted, often outweigh it.", "The isomer shift is against Ir metal, from the density at the nucleus by a straight line that is fitted to the measured shifts of 7 sites. So few sites make the known error itself unsure, and five of them are complex ions, which we calculated in salts of our own choice."]}, "run_times": {"this_property": ["r²SCAN single point with electric field gradients (10 atoms, 2,250 k-points): 2.7 min on 4 vCPUs (Intel Xeon).", "r²SCAN single point with electric field gradients on a coarser k-mesh as a check (10 atoms, 968 k-points): 51 s on 4 vCPUs (Intel Xeon).", "r²SCAN single point (10 atoms, 486 k-points): 45 s on 4 vCPUs (AMD EPYC).", "Together these used 17 vCPU-minutes."]}}